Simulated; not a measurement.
{"formula": "Cs2(PF6)F2", "space_group": "C2/m", "property": "relaxed structure and formation energy", "method": {"name": "r²SCAN", "program": "dft", "known_error": "On oxides and halides in our tests, it missed measured formation enthalpies by 0.07 eV per atom and volumes by 1% on average. Its competing phases and elements may have used any of our builds. Put on one zero, their energies agreed within 0.13 meV per atom in nine of ten, but about one magnetic run in fifty ended in another state."}, "notes": ["A learned potential took the relaxation's first steps, and DFT finished it. No distortion of lower symmetry was looked for, except any that an order of spins or orbitals brings, so the crystal may be unstable against one.", "The hull is built from a list of measured and predicted phases of these elements, in the same method. Most of those were relaxed by a learned potential and then loosely by DFT, which in a few left the potential's cell as it was.", "A label such as F1 counts that element's sites, in the structure's order.", "The formation energy is relative to bcc Cs, black P (measured enthalpies usually start from red P or else from white P, which lies higher) and F₂ molecules.", "Our list of phases has no other structure of this formula, so none was compared.", "Where the moments lie on non-metals, the gap in r²SCAN can be far narrower than a hybrid functional's.", "r²SCAN can choose the wrong magnetic order, or give one to a crystal that really has none."], "caution": "Some of these results are doubtful; see the notes after them.", "values": {"formation_energy_eV_per_atom": -2.722, "energy_above_hull_meV_per_atom": 48, "cohesive_energy_eV_per_atom": 3.79, "band_gap_eV": 2.45, "gap_is_direct": true, "least_direct_gap_eV": 2.45, "density_g_per_cm3": 3.18, "volume_Å3_per_atom": 21.29, "magnetic_order": "ferromagnetic", "kind_of_order_is_decided_in_this_method": false, "net_moment_μB_per_formula_unit": 1.0, "dimensions_of_bonding": 3, "is_polar": false, "nearest_neighbours_Å": {"P–F": 1.6, "F–F": 1.97, "Cs–F": 2.92}, "neighbours": {"Cs": "8 F at 2.92 to 3.20 Å", "P": "6 F (2 at 1.60 and 4 at 1.62 Å)", "F1": "1 P at 1.60 Å and 1 Cs at 3.03 Å", "F2": "1 F at 1.97 Å and 3 Cs (1 at 2.92 and 2 at 2.94 Å)", "F3": "1 P at 1.62 Å and 2 Cs at 3.14 and 3.20 Å"}, "lowest_mixture_of_other_formulas": [{"formula": "CsPF6", "space_group": "R-3m", "share_of_atoms": 0.727, "formation_energy_eV_per_atom": -3.04, "structure_is_from": "the Materials Project"}, {"formula": "CsF2", "space_group": "I4/mmm", "share_of_atoms": 0.273, "formation_energy_eV_per_atom": -2.049, "structure_is_from": "Alexandria"}], "energy_above_that_mixture_meV_per_atom": 48}, "structure": {"cell": {"a": 11.524, "b": 8.286, "c": 5.325, "beta": 112.94}, "sites": [["Cs", "4i", 0.3177, 0, 0.7157], ["P", "2a", 0, 0, 0], ["F", "4i", 0.071, 0, 0.794], ["F", "4i", 0.4332, 0, 0.3147], ["F", "8j", 0.0958, 0.1384, 0.182]], "relaxed_in": "r²SCAN", "before_relaxation": {"source": "a calculated one from the Alexandria database", "space_group": "C2/m", "cell": {"a": 11.284, "b": 8.34, "c": 5.481, "beta": 112.15}, "sites": [["Cs", "4i", 0.3164, 0, 0.7185], ["P", "2a", 0, 0, 0], ["F", "4i", 0.0639, 0, 0.7795], ["F", "4i", 0.4304, 0, 0.3179], ["F", "8j", 0.1018, 0.1393, 0.1667]]}}, "notes_on_the_results": {"notes": ["The lowest orders that were compared lie within 1 meV per magnetic atom of each other, so in this method the crystal would order only below about 10 K, if at all, unless other pairs of spins couple more strongly.", "The magnetic order is undecided, since the lowest states are too close to rank with confidence.", "The band gap is direct, at the zone-boundary point k = (0.5, 0.5, 0). Both edges of the gap belong to the minority spin. The valence bands are as high at Γ, to within 0.01 eV. Here k is in the reciprocal axes of the conventional cell."]}, "run_times": {"relaxation_and_ground_state": ["The learned potential PET-MAD, first guess at the structure, which DFT may not use (11 atoms): 17 s on 4 vCPUs (AMD EPYC).", "r²SCAN single point, 10 runs: from 8 s (11 atoms, 36 k-points, light settings) to 30 s (22 atoms, 24 k-points, spin-polarised, light settings) on 4 vCPUs (Intel Xeon), summing to 3.0 min.", "r²SCAN single point, 9 runs (spin-polarised): from 5 s (22 atoms, 30 k-points, light settings) to 26 s (22 atoms, 90 k-points) on 16 vCPUs, summing to 89 s.", "r²SCAN relaxation (11 atoms, 36 k-points, spin-polarised, 7 steps): 15 s on 16 vCPUs (Intel Xeon).", "r²SCAN single point (11 atoms, 36 k-points, spin-polarised, light settings): 52 s on 4 vCPUs (Intel Xeon).", "r²SCAN single point with band energies, 2 runs (11 atoms, 180 k-points, spin-polarised): 17 s (bands at 80 k-points) and 17 s (bands at 16 k-points) on 16 vCPUs (Intel Xeon).", "Together these used 54 vCPU-minutes."]}}